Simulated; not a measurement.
{"formula": "Gd(NO3)(OH)2", "space_group": "P2_1", "property": "a calculation that gave no result", "of": "the f ion's valence, multiplet and levels, and the gap that they leave", "method": {"name": "the Hubbard-I limit, starting from the crystal as relaxed in r²SCAN+rVV10", "program": "Elk 10.2.4", "in_general": "All-electron PBEsol holds the f electrons in the core. Half an electron more or fewer gives the energy to gain or lose one. The free ion's multiplets are added, scaled to the lanthanides' measured spectra and ionisation energies (NIST). Mixing, crystal field and relaxation are left out. The loss energy is within 0.4 eV of EuO's and Ce₂O₃'s measured gaps, the gain energy 1 eV under Eu₂O₃'s (arXiv:1203.6771, cond-mat/0503667). Elk gives the crystal's levels, Quantum ESPRESSO 7.5 the free ion's level and orbital, and TRIQS its multiplets. Our own scripts integrate the orbital's repulsion, add these up and choose the valence."}, "notes": ["Its times may leave out other runs that it had begun."], "structure": {"cell": {"a": 6.245, "b": 3.71, "c": 7.663, "beta": 97}, "sites": [["Gd", "2a", 0.2362, 0, 0.4059], ["N", "2a", 0.28, 0.3772, 0.0686], ["H", "2a", 0.0999, 0.9968, 0.7613], ["H", "2a", 0.3337, 0.4795, 0.6909], ["O", "2a", 0.0229, 0.0049, 0.6437], ["O", "2a", 0.1546, 0.115, 0.0773], ["O", "2a", 0.3138, 0.5116, 0.9296], ["O", "2a", 0.3742, 0.4974, 0.2146], ["O", "2a", 0.3766, 0.4942, 0.574]], "relaxed_in": "r²SCAN+rVV10", "starting_structure": "a measured one from the Crystallography Open Database"}, "notes_on_the_results": {"notes": ["The run with the f electrons held in the core did not reach self-consistency."]}, "run_times": {"this_calculation": ["Elk, PBEsol all-electron ground state with f electrons in the core, with its SCF unconverged (18 atoms): 3.2 h on 16 vCPUs (AMD EPYC)."]}}